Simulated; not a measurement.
{"formula": "Zn3Al2Se6", "space_group": "R3", "property": "effective masses", "method": {"name": "r²SCAN without spin–orbit coupling or phonons, as the bare bands' conductivity masses, averaged over each edge's carriers at 300 K", "program": "The DFT code and BoltzTraP2 26.3.1", "known_error": "In our tests against HSE06 with spin–orbit coupling, r²SCAN's mean masses were 8% off for the electrons of 12 semiconductors and 13% off for the holes of nine, which were mostly too light."}, "notes": ["A carrier's mass is the harmonic mean over directions.", "The distance to the next band is the least at one k-point, among the states within 0.1 eV of the edge.", "Coordinates of k are in the reciprocal axes of the conventional cell.", "The remaining notes are on the crystal's structure and ground state.", "The gap in r²SCAN is typically 20 to 30% too narrow, by our tests."], "structure": {"cell": {"a": 6.871, "c": 19.322}, "sites": [["Zn", "9b", 0.0058, 0.3153, 0], ["Al", "3a", 0, 0, 0.1646], ["Al", "3a", 0, 0, 0.501], ["Se", "3a", 0, 0, 0.29], ["Se", "3a", 0, 0, 0.6267], ["Se", "3a", 0, 0, 0.9476], ["Se", "9b", 0.0031, 0.3348, 0.1273]], "relaxed_in": "r²SCAN", "starting_structure": "a calculated one, made by putting other elements into a structure from the Materials Project or the Crystallography Open Database and relaxing it with the learned potential PET-OMat"}, "values": {"electron_mass_mₑ": 0.18, "electron_masses_by_direction_mₑ": {"in the ab plane": 0.19, "along c": 0.17}, "electron_density_of_states_mass_mₑ": 0.18, "effective_density_of_conduction_states_at_300_K_per_cm3": 1.9e+18, "conduction_bottom_at": "Γ", "distance_to_the_next_conduction_band_eV": 0.78, "hole_mass_mₑ": 1.1, "hole_masses_by_direction_mₑ": {"in the ab plane": 3.4, "along c": 0.45}, "hole_density_of_states_mass_mₑ": 3.0, "effective_density_of_valence_states_at_300_K_per_cm3": 1.3e+20, "valence_top_at": "near k = (0.02, 0.11, 0)", "distance_to_the_next_valence_band_eV": 0.06}, "ground_state": {"method": "r²SCAN", "program": "dft", "energy_above_hull_meV_per_atom": 21, "magnetic_order": "none"}, "run_times": {"this_property": ["r²SCAN single point with band energies, 2 runs (11 atoms, 50 k-points): 9 s (bands at 1 k-point) and 25 s (bands at 40 k-points) on 4 vCPUs (AMD EPYC).", "r²SCAN single point with band energies, 5 runs (11 atoms, 50 k-points): from 20 s (bands at 171 k-points) to 60 s (bands at 320 k-points) on 16 vCPUs (AMD EPYC), summing to 2.5 min.", "BoltzTraP2, band interpolation and Boltzmann transport (11 atoms, 4 bands, 548 irreducible k-points): 26 s on 4 vCPUs (AMD EPYC).", "Together these used 44 vCPU-minutes."]}}